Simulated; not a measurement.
{"property": "charge levels of a point defect", "host": "rutile SnO₂", "formula": "SnO2", "space_group": "P4_2/mnm", "defect": "Ta on a site of Sn", "symbol": "Ta_Sn", "method": "The defects' values and the gaps are calculated by DFT, and not measured. The main ones are the hybrid HSE06's, with PBE0's and r²SCAN's beside them where those were obtained. The program is the DFT code, a plane-wave PAW code, at 420 eV, with one mean-value k-point in each supercell. In every functional the cell is held at r²SCAN's lattice, and the host's sites and the distances between them are r²SCAN's. At each charge r²SCAN relaxed many starts in the small cell (sites, bonds made or broken, spins and random moves), and the best of those in the main cell. HSE06 then relaxed the best few at the charges that might be stable, with further starts where a carrier might settle on one atom. PBE0, whose gap is wider, relaxed HSE06's lowest states again. Charged cells have Kumagai and Oba's correction (Phys. Rev. B 89, 195205), by our own code, with the static permittivity. Band edges are the perfect crystal's in the same functional, a hybrid's from a coarse mesh plus r²SCAN's change to a fine one, and they aren't shifted to the measured gap. As a check of the size, r²SCAN's lowest structures were relaxed again in the large cell. There is no spin–orbit coupling, dispersion term or vibrational energy. Each run's spin is collinear and fixed. Open shells with no net spin were tried only on dangling bonds in a covalent crystal, or where some moments had turned over by themselves. Holes on separate anions were mostly tried only with parallel spins, so their net spin is undecided.", "known_error": "Against 60 measured levels of pairs, most of them in Si and none a deep one in an oxide, this method's HSE06 missed by 0.09 eV on average and by at most 0.42, so close levels or spins may be in the wrong order, and 14 of the 60 came out metastable or at or beyond a band's edge. Against 18 measured binding energies HSE06 missed by 0.21 eV on average and by at most 0.74, nearly always binding too strongly. Other functionals' values weren't checked against measurements. Levels in wide-gap oxides and nitrides are probably less sure, since they move with the share of exact exchange. The large cell moved about 95% of r²SCAN's levels and bindings by 0.09 eV or less, though it tends to move a layered host's further. Searching 61 defects again, with three times the random moves, found a lower state in HSE06 for 5 of them, by 0.2 to 0.5 eV, and at 7 of 183 stable charges.", "definitions": "Each charge has the lowest sites, shape and spin that were found for it, so a level may join states on unlike sites. Levels are thermodynamic. Stable charges, structures and unlabelled values are HSE06's. A level at or just beyond an edge is of a localised state, and may lie inside the real gap, above all where HSE06's is too narrow. Another functional's values are for the same charges, from its own valence band, and may lie outside its own gap. They're left out where no such state was obtained in it, or its lowest isn't counted. A state isn't counted if a carrier has over 30% of its weight spread on the far half of the atoms, so shallow, hydrogen-like levels are missing, and such a donor or acceptor shows as charged across the gap. Nor is one in which the host breaks down at an extreme charge, by joining its anions with more holes than the parts bring or by further atoms leaving their sites, though most that have a milder charge's shape do count, as do most pairs with v_O at +2. Such states weren't searched in full. A state's energy is its cell's less the perfect cell's, with its electrons exchanged at the valence band's top and no reservoir for its atoms. Its nearest atoms are in Å from its middle. An atom's moment is the spin in its share of the cell, which can be a neighbour's dangling bond's. A small v is a vacancy.", "notes_with_values_in_HSE06_unless_they_name_another_method": [], "band_gap_eV": {"HSE06": 2.84, "PBE0": 3.55, "r2SCAN": 1.77}, "stable_charges_in_HSE06": [1], "charge_transition_levels": [], "states": [{"method": "HSE06", "charge": 2, "stable_for_fermi_levels_eV": null, "net_spin_μB": 1, "structure": "One Ta lies on a 6-fold site of Sn, with 6 O at 1.97 to 2.02 Å. Its largest moments, in μB, are 0.87 on O.", "energy_eV": {"HSE06": -3910.73}, "of_which_Kumagai_Oba_correction_eV": 0.657}, {"method": "HSE06", "charge": 1, "stable_for_fermi_levels_eV": [0.0, 2.84], "net_spin_μB": 0, "structure": "One Ta lies on a 6-fold site of Sn, with 6 O at 1.99 to 2.01 Å.", "energy_eV": {"HSE06": -3911.117}, "of_which_Kumagai_Oba_correction_eV": 0.18, "nearest_atoms": ["Ta 0.00 0.00 0.00", "O -0.91 0.91 -1.52", "O 0.91 -0.90 -1.52", "O -0.91 0.91 1.53", "O 0.91 -0.91 1.53", "O -1.41 -1.42 0.00", "O 1.42 1.42 0.00"]}], "search": {"charges_tried": [-1, 0, 1, 2], "r2SCAN_relaxations_in_the_small_cell": 128, "r2SCAN_relaxations_in_the_main_cell": 4, "HSE06_relaxations": 5}, "host_crystal": {"lattice": "relaxed in r²SCAN", "primitive_cell_Å": ["0.0000 0.0000 3.2003", "4.7600 0.0000 0.0000", "0.0000 4.7600 0.0000"], "atoms_Å": ["Sn 0.0000 0.0000 0.0000", "Sn 2.3800 2.3800 1.6002", "O 1.4560 1.4560 0.0000", "O 3.3040 3.3040 0.0000", "O 0.9240 3.8361 1.6002", "O 3.8361 0.9240 1.6002"], "static_permittivity_in_r2SCAN_xx_yy_zz": [11.9, 11.9, 9.6], "supercells": {"small": {"atoms": 72, "nearest_image_Å": 9.6}, "main": {"atoms": 120, "nearest_image_Å": 12.4, "matrix": [[-2, 2, -1], [2, -1, -2], [-2, -2, 1]], "k_point": [0.188, -0.23, 0.25]}, "large": {"atoms": 288, "nearest_image_Å": 16.5}}}, "run_times": ["search of many r²SCAN relaxations, four at a time, in the small cell, 4 runs (72 atoms): 333 to 943 s each on 16 vCPUs (AMD EPYC).", "r²SCAN relaxation, in the main cell, 5 runs: 39 to 100 s each on 8 vCPUs (AMD EPYC).", "HSE06 band edges, in the primitive cell (6 atoms): 9 s on 32 vCPUs (AMD EPYC).", "r²SCAN band edges, in the primitive cell, 2 runs (6 atoms): 8 s each on 32 vCPUs (AMD EPYC).", "HSE06 relaxation, in the main cell, 6 runs: 6 to 14 s each on one H100.", "r²SCAN relaxation, in the large cell, 2 runs: 4 to 5 s each on one H100.", "PBE0 relaxation, in the main cell, 3 runs: 5 to 8 s each on one H100.", "PBE0 band edges, in the primitive cell (6 atoms): 8 s on 32 vCPUs (AMD EPYC)."]}